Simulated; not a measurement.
{"formula": "SiO2", "space_group": "I-4", "property": "refractive index and optical absorption", "method": {"name": "r²SCAN by independent particles, moved to HSE06's gap, without excitons, local fields, phonons or spin–orbit coupling", "program": "dft", "known_error": "In our tests on 54 crystals with direct gaps over 1.2 eV, it missed the refractive index measured below the gap by 3% on average, while Abbe numbers were about a quarter too high, and absorption near the edge was often only half the measured."}, "notes": ["The onsets share the error of HSE06's gap. In our tests on 19 crystals other than halides to which it gave over 6 eV, HSE06 missed the measured gap, mostly an edge of absorption, by 0.65 eV on average, and was usually too narrow.", "The remaining notes are on the crystal's structure and ground state.", "The gap in r²SCAN is typically 20 to 30% too narrow, by our tests."], "caution": "The crystal's structure or ground state is in some doubt; see the notes after the results.", "structure": {"cell": {"a": 8.737, "c": 5.004}, "sites": [["Si", "8g", 0.1752, 0.1771, 0.017], ["O", "8g", 0.0037, 0.7964, 0.083], ["O", "8g", 0.2067, 0.7275, 0.715]], "relaxed_in": "r²SCAN", "starting_structure": "a calculated one from the Alexandria database"}, "values": {"refractive_index_at_long_wavelengths": 1.43, "electronic_permittivity": 2.04, "refractive_index_at_589_nm": 1.44, "refractive_index_at_589_nm_by_polarisation": {"across c": 1.43, "along c": 1.44}, "birefringence_at_long_wavelengths": 0.003, "birefringence_at_589_nm": 0.003, "abbe_number": 89, "onset_of_direct_absorption_at_1_per_μm_eV": 9.05, "onset_above_band_gap_eV": 1.47, "onset_of_direct_absorption_at_10_per_μm_eV": 9.54, "direct_absorption_at_589_nm_per_μm": 0, "efficiency_of_an_ideal_solar_cell_0.5_μm_thick_by_direct_absorption_percent": 0.0}, "measured": ["Measured on SiO2 (phase not stated): electronic permittivity 2.37.", "Measured on SiO2 (phase not stated): electronic permittivity 2.3 (square of refractive index).", "Measured on SiO2 (amorphous): electronic permittivity 2.098 (extrapolated from visible refractive index, refractive index dispersion).", "Measured on SiO2 (quartz, P3121): refractive index 1.544 (optical frequencies).", "Measured on SiO2 (quartz, P3121): refractive index 1.544 (at 589 nm, in the basal plane, rose quartz).", "Measured on SiO2 (α-quartz, P3121): refractive index 1.543 (single crystal, at 1053 nm, along c).", "Measured on SiO2 (quartz, P3121): refractive index 1.54 (natural).", "Measured on SiO2 (quartz, P3121): refractive index 1.553 (single crystal, at 450 nm, in the basal plane).", "Measured on SiO2 (quartz, P3121): refractive index 1.553 (at 589 nm, along c, synthetic).", "Measured on SiO2 (quartz, P3121): refractive index 1.54 (at 633 nm).", "Measured on SiO2 (quartz, P3121): refractive index 1.46 (single crystal, at 4300 nm, in the basal plane).", "Measured on SiO2 (α-quartz, P3121): refractive index 1.544 (along c, electronic long-wavelength limit, extrapolated from dispersion).", "Measured on SiO2 (quartz, P3121): size of the birefringence 0.00906 (single crystal, at 632.8 nm).", "Measured on SiO2 (quartz (amethyst), P3121): size of the birefringence 0.009 (single crystal).", "Measured on SiO2 (quartz, P3121): size of the birefringence 0.009 (approximate value)."], "ground_state": {"method": "r²SCAN", "program": "dft", "energy_above_hull_meV_per_atom": 12, "magnetic_order": "none"}, "notes_on_the_results": {"notes": ["Every transition is moved up by 1.12 eV, which makes the least direct gap 7.58 eV, as in HSE06. That is also its band gap.", "The transition across r²SCAN's least direct gap, at Γ, is forbidden or nearly so: its Kane energy 2|p|²/m is under 0.01 eV. The first transition at that point whose mean Kane energy is 1 eV or more lies 1.67 eV higher.", "Direct absorption that is under 1 per μm, but can still matter in a thick piece, begins at the least direct gap of 7.58 eV.", "Some polarisation reaches 1 per μm at 8.98 eV, and at 9.10 eV all of them do, a spread of 0.12 eV. By axis, it is first reached at 9.10 eV across c and 8.98 eV along c.", "Up to 15 eV, the mean ε₂, smoothed by 0.1 eV, has a peak of 2.7 at 12.0 eV.", "The remaining notes are on the crystal's structure and ground state.", "The crystal lies 12 meV per atom above another structure of this formula, a measured one (COD 9005017) in space group P3_221."]}, "run_times": {"this_property": ["HSE06 single point with band energies (12 atoms, 45 k-points, bands at 5 k-points): 11 s on 16 vCPUs (AMD EPYC).", "r²SCAN single point with independent-particle optics (12 atoms, 96 k-points, 48-point k-mesh for the optics, 75 bands, k·p interpolation between the k-points): 72 s on 4 vCPUs (Intel Xeon).", "r²SCAN single point with independent-particle optics (12 atoms, 96 k-points, 1 k-point for the optics, 27 empty bands): 11 s on 4 vCPUs (Intel Xeon).", "Together these used 8.5 vCPU-minutes."]}}